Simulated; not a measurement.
{"formula": "LaYO3", "space_group": "Pnma", "property": "refractive index and optical absorption", "method": {"name": "r²SCAN by independent particles, moved to HSE06's gap, without excitons, local fields, phonons or spin–orbit coupling", "program": "dft", "known_error": "In our tests on 54 crystals with direct gaps over 1.2 eV, it missed the refractive index measured below the gap by 3% on average, while Abbe numbers were about a quarter too high, and absorption near the edge was often only half the measured."}, "notes": ["r²SCAN misplaces the f levels of La, so the transitions from or to them are unreliable.", "The onsets share the error of HSE06's gap. In our tests on 19 crystals other than halides to which it gave over 6 eV, HSE06 missed the measured gap, mostly an edge of absorption, by 0.65 eV on average, and was usually too narrow.", "Coordinates of k are in the reciprocal axes of the conventional cell.", "The remaining notes are on the crystal's structure and ground state.", "The gap in r²SCAN is typically 20 to 30% too narrow, by our tests."], "values": {"refractive_index_at_long_wavelengths": 1.97, "electronic_permittivity": 3.87, "refractive_index_at_589_nm": 2.0, "refractive_index_at_589_nm_by_polarisation": {"along a": 2.01, "along b": 1.97, "along c": 2.02}, "birefringence_at_long_wavelengths": 0.05, "birefringence_at_589_nm": 0.053, "abbe_number": 44, "onset_of_direct_absorption_at_1_per_μm_eV": 6.42, "onset_above_band_gap_eV": 0.11, "onset_of_direct_absorption_at_10_per_μm_eV": 6.6, "direct_absorption_at_589_nm_per_μm": 0, "efficiency_of_an_ideal_solar_cell_0.5_μm_thick_by_direct_absorption_percent": 0.0}, "structure": {"cell": {"a": 6.089, "b": 8.526, "c": 5.885}, "sites": [["La", "4c", 0.0489, 0.25, 0.4844], ["Y", "4a", 0, 0, 0], ["O", "4c", 0.4405, 0.25, 0.6296], ["O", "8d", 0.1938, 0.569, 0.692]], "relaxed_in": "r²SCAN", "starting_structure": "a calculated one from the Materials Project"}, "ground_state": {"method": "r²SCAN", "program": "dft", "energy_above_hull_meV_per_atom": 16, "magnetic_order": "none"}, "notes_on_the_results": {"notes": ["Every transition is moved up by 1.32 eV, which makes the least direct gap 6.33 eV, as in HSE06. That is also its band gap, to within 0.02 eV.", "The transition across r²SCAN's least direct gap, at a point near k = (0, 0, 0.24), is forbidden or nearly so: its Kane energy 2|p|²/m is under 0.01 eV. The first transition at that point whose mean Kane energy is 1 eV or more lies 0.52 eV higher.", "Some polarisation reaches 1 per μm at 6.37 eV, and at 6.54 eV all of them do, a spread of 0.17 eV. By axis, it is first reached at 6.37 eV along a, 6.44 eV along b and 6.54 eV along c.", "Up to 13 eV, the mean ε₂, smoothed, has a peak of 6.6 at 9.1 eV."]}, "run_times": {"this_property": ["HSE06 single point with band energies (20 atoms, 24 k-points, bands at 5 k-points): 4.3 min on 16 vCPUs (Intel Xeon).", "r²SCAN single point with independent-particle optics, 2 runs (20 atoms, 72 k-points): 31 s (1 k-point for the optics, 108 empty bands) and 9.3 min (132 empty bands) on 4 vCPUs.", "Together these used 1.8 vCPU-hours."]}}